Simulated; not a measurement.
{"formula": "CuInTiSe3", "space_group": "P2_1/m", "property": "plasma frequency and Fermi velocity", "method": {"name": "r²SCAN", "program": "The DFT code and BoltzTraP2 26.3.1", "known_error": "In our tests on 28 metals, its plasma frequencies missed the measured ones by 13% in the median and were mostly too high, most of all in the magnets Fe and FeSn, at 1.7 and 2.6 times the measured."}, "notes": ["BoltzTraP2 interpolated the bands from 1577 irreducible k-points. The sums over the Fermi surface are at 300 K, without spin–orbit coupling. The plasma frequency is Drude's, unscreened. All electrons are taken to have one mean free path λ, which isn't calculated. Correlations that make electrons heavier are left out.", "The remaining notes are on the crystal's structure and ground state.", "r²SCAN puts Cu's and Ag's filled d levels too high, so such a compound's gap is typically 0.6 to 1.1 eV too narrow, and can close."], "caution": "Some of these results are doubtful; see the notes after them.", "structure": {"cell": {"a": 8.311, "b": 3.734, "c": 9.339, "beta": 111.21}, "sites": [["Cu", "2e", 0.0787, 0.25, 0.101], ["In", "2e", 0.2413, 0.25, 0.7532], ["Ti", "2e", 0.6966, 0.25, 0.668], ["Se", "2e", 0.1033, 0.25, 0.364], ["Se", "2e", 0.5367, 0.25, 0.3645], ["Se", "2e", 0.7611, 0.25, 0.9497]], "relaxed_in": "r²SCAN", "starting_structure": "a calculated one from the Alexandria database"}, "values": {"plasma_frequency_eV": 0.28, "rms_fermi_velocity_1e5_m_per_s": 1.51, "resistivity_times_mean_free_path_1e-16_ohm_m2": null, "lowest_plasma_frequency_eV": 0.22, "highest_plasma_frequency_eV": 0.32, "resistivity_times_mean_free_path_along_best_axis_1e-16_ohm_m2": 824, "resistivity_times_mean_free_path_along_worst_axis_1e-16_ohm_m2": null}, "ground_state": {"method": "r²SCAN", "program": "dft", "energy_above_hull_meV_per_atom": 70, "magnetic_order": "none"}, "notes_on_the_results": {"notes": ["The plasma frequency is 0.32 eV along b, 0.28 at 9° from a and 0.22 at 9° from the normal to the ab plane, with a root mean square of 0.28. On their own k-mesh, these sums have 0.029 states per eV and atom at the Fermi level.", "The resistivity times λ is 824 × 10⁻¹⁶ Ω m² along b, 1000 at 16° from a and 1600 at 16° from the normal to the ab plane, with a harmonic mean of 1100. A product of over 999 isn't given as a value, since it is only rough, and the k-mesh's noise can make it far too low.", "In this method it has few carriers, whose number rests on a slight overlap of the bands, so these figures are only rough."]}, "run_times": {"this_property": ["r²SCAN single point with band energies, 8 runs (12 atoms, 168 k-points): from 16 s (bands at 80 k-points) to 53 s (bands at 576 k-points) on 16 vCPUs (AMD EPYC), summing to 4.2 min.", "BoltzTraP2, band interpolation and Boltzmann transport, 4 runs (12 atoms, 4 bands): from 4 s (80 irreducible k-points) to 13 s (1,577 irreducible k-points) on 4 vCPUs (AMD EPYC), summing to 26 s.", "Together these used 69 vCPU-minutes."]}}